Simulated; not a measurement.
{"formula": "TbIrSi3", "space_group": "I4mm", "property": "surface energy and work function", "of": {"face": "(1 0 1)", "terminations": ["Tb, with Si at 0.89 Å beneath it as cut", "Si, with Si at 0.58 Å and Ir at 1.49 Å beneath it as cut"]}, "method": {"name": "r²SCAN on a slab", "program": "our DFT code", "known_error": "In our r²SCAN tests, work functions were 0.2 eV too low on average and up to 0.7 (37 faces of 16 crystals), and five elements' mean surface energies within 21% of measurement; compounds' are untested."}, "notes": ["The surface stress is rough: in our test on one face of a metal, it went from 0.8 to 1.9 N/m with the mesh and the thickness.", "The cut breaks 27.0 Tb–Si (3.06 to 3.35 Å), 9.0 Tb–Ir (3.32 Å), 4.5 Ir–Si (2.36 Å) and 4.5 Si–Si (2.55 Å) bonds per nm², for the two new faces together.", "The slab's two sides differ, so its energy and stress are their means, and any pair of numbers is in the order of the terminations.", "The slab is bare and stoichiometric. A learned potential (PET-OMat) chose its cut and starting positions, from which r²SCAN relaxed it, with its middle held. A reconstruction may have been missed, and no other thickness was tried.", "The values leave out spin–orbit coupling.", "The remaining notes are on the crystal's structure and ground state.", "Tb is calculated as trivalent, with its 4f electrons held in the core, so their moment and levels are left out. Its PAW file is pslibrary's, regenerated with an added f projector that was set by agreement with VASP.", "The ground state's values with spin–orbit coupling are our DFT code's without it, plus the changes that VASP finds in r²SCAN, since our DFT code can't add it with our PAW files that hold 4f electrons in the core."], "structure": {"cell": {"a": 4.176, "c": 9.78}, "sites": [["Tb", "2a", 0, 0, 0], ["Ir", "2a", 0, 0, 0.3447], ["Si", "2a", 0, 0, 0.5824], ["Si", "4b", 0, 0.5, 0.2327]], "relaxed_in": "r²SCAN", "starting_structure": "a calculated one from the Materials Project", "slab": {"atoms": 20, "thickness_A": 15.4, "surface_cell": {"a": 4.18, "b": 5.71, "gamma": 111.4}}}, "values": {"mean_surface_energy_J_per_m2": 1.4, "work_function_eV": [2.7, 4.78], "mean_tensile_surface_stress_averaged_over_directions_N_per_m": 1.5, "outer_atoms_move_out_from_slab_middle_A": [{"Tb": -0.35}, {"Si": -0.11}]}, "ground_state": {"method": "r²SCAN", "program": "our DFT code", "energy_above_hull_meV_per_atom": 0, "magnetic_order_without_4f_moments": "none"}, "notes_on_the_results": {"notes": ["Another cut of this face gives 1.45 J/m², as the mean of its two sides."]}, "run_times": {"this_property": ["The learned potential PET-OMat, first guess at the structure, which DFT may not use (5 atoms): 6 s on 4 vCPUs (AMD EPYC).", "The learned potential PET-OMat, screening and relaxations of candidate slabs, 3 runs (at most 112 atoms): from 29 s (1 face) to 2.4 min (12 faces) on 16 vCPUs, summing to 3.4 min.", "Our DFT code, r²SCAN relaxation in a fixed cell, 4 runs (cell with vacuum): from 17 s (30 atoms, 49 k-points, 5 steps) to 2.4 min (40 atoms, 35 k-points, 5 steps) on 16 vCPUs, summing to 4.5 min.", "Our DFT code, r²SCAN single point, 7 runs: from 27 s (5 atoms, 2,496 k-points) to 1.8 min (40 atoms, 70 k-points, cell with vacuum) on 16 vCPUs (Intel Xeon), summing to 6.1 min.", "Our DFT code, r²SCAN single point (5 atoms, 2,873 k-points): 1.9 min on 4 vCPUs (AMD EPYC).", "Together these used 3.9 vCPU-hours.", "These runs were for 4 cuts of its faces together."]}}